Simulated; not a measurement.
{"formula": "MgTa2N4", "space_group": "Cmcm", "property": "infrared spectrum", "method": {"name": "r²SCAN, from the harmonic vibrations at Γ and the Born charges", "program": "dft", "known_error": "In our tests of r²SCAN on 200 measured infrared and Raman lines of 41 crystals, half of the frequencies were within 1.6% and nine in ten within 7%, soft ones worst, but no intensity was compared with a measurement."}, "notes": ["By symmetry, the optical modes are 6Ag + 4B1g + 2B2g + 6B3g, seen in Raman spectra alone; 7B1u + 7B2u + 4B3u, seen in infrared spectra alone; and 3Au, seen in neither.", "Only a few kinds of bond are examined in naming a mode's motion, so it may also stretch others.", "The lines are at their harmonic, transverse frequencies. Stability away from Γ wasn't calculated. Intensities are areas, averaged over directions and for a mole of the formula as it's written. A relative one has the largest as 100, and is null where symmetry forbids the line. Brackets give the direction of the field that is absorbed. Only the main shares of the kinetic energy are given.", "The values leave out spin–orbit coupling."], "caution": "Some of these results are doubtful; see the notes after them.", "structure": {"cell": {"a": 3.017, "b": 9.892, "c": 10.418}, "sites": [["Mg", "4c", 0, 0.1127, 0.25], ["Ta", "8f", 0, 0.3682, 0.0811], ["N", "4a", 0, 0, 0], ["N", "4c", 0, 0.4583, 0.25], ["N", "8f", 0, 0.2631, 0.6142]], "relaxed_in": "r²SCAN", "starting_structure": "a calculated one from the Alexandria database"}, "values": {"infrared_active_lines": 18, "strongest_line_cm-1": 212, "its_intensity_km_per_mol": 4607, "total_intensity_km_per_mol": 19425, "highest_polar_longitudinal_frequency_cm-1": 874, "lines": [{"frequency_cm-1": 22, "symmetry": "Au", "relative_intensity": null, "raman_active": false, "kinetic_energy": "Ta 99%"}, {"frequency_cm-1": 60, "symmetry": "B1g", "relative_intensity": null, "raman_active": true, "kinetic_energy": "Ta 98%"}, {"frequency_cm-1": 62, "symmetry": "B1u (∥ c)", "relative_intensity": 0, "raman_active": false, "kinetic_energy": "Ta 84%"}, {"frequency_cm-1": 62, "symmetry": "B2g", "relative_intensity": null, "raman_active": true, "kinetic_energy": "Ta 100%"}, {"frequency_cm-1": 75, "symmetry": "B3u (∥ a)", "relative_intensity": 86, "raman_active": false, "kinetic_energy": "N 50%, Mg 33%, Ta 17%", "motion": "stretches Ta–N"}, {"frequency_cm-1": 108, "symmetry": "B1u (∥ c)", "relative_intensity": 29, "raman_active": false, "kinetic_energy": "Mg 73%, N 19%"}, {"frequency_cm-1": 124, "symmetry": "B3g", "relative_intensity": null, "raman_active": true, "kinetic_energy": "Ta 86%"}, {"frequency_cm-1": 153, "symmetry": "Ag", "relative_intensity": null, "raman_active": true, "kinetic_energy": "Ta 75%, Mg 17%"}, {"frequency_cm-1": 158, "symmetry": "B2u (∥ b)", "relative_intensity": 0, "raman_active": false, "kinetic_energy": "Ta 88%"}, {"frequency_cm-1": 161, "symmetry": "B1g", "relative_intensity": null, "raman_active": true, "kinetic_energy": "Mg 88%"}, {"frequency_cm-1": 180, "symmetry": "Au", "relative_intensity": null, "raman_active": false, "kinetic_energy": "N 100%", "motion": "stretches Ta–N"}, {"frequency_cm-1": 192, "symmetry": "B3g", "relative_intensity": null, "raman_active": true, "kinetic_energy": "Mg 85%"}, {"frequency_cm-1": 212, "symmetry": "B3u (∥ a)", "relative_intensity": 100, "raman_active": false, "kinetic_energy": "Mg 53%, N 47%"}, {"frequency_cm-1": 214, "symmetry": "Ag", "relative_intensity": null, "raman_active": true, "kinetic_energy": "Ta 94%"}, {"frequency_cm-1": 232, "symmetry": "B3g", "relative_intensity": null, "raman_active": true, "kinetic_energy": "Ta 96%"}, {"frequency_cm-1": 247, "symmetry": "B1u (∥ c)", "relative_intensity": 38, "raman_active": false, "kinetic_energy": "N 78%"}, {"frequency_cm-1": 283, "symmetry": "B2u (∥ b)", "relative_intensity": 12, "raman_active": false, "kinetic_energy": "Mg 77%, N 20%"}, {"frequency_cm-1": 327, "symmetry": "Ag", "relative_intensity": null, "raman_active": true, "kinetic_energy": "Mg 78%, Ta 19%"}, {"frequency_cm-1": 352, "symmetry": "B2u (∥ b)", "relative_intensity": 64, "raman_active": false, "kinetic_energy": "N 80%, Ta 17%", "motion": "stretches Ta–N"}, {"frequency_cm-1": 383, "symmetry": "B1u (∥ c)", "relative_intensity": 12, "raman_active": false, "kinetic_energy": "N 92%"}, {"frequency_cm-1": 400, "symmetry": "B2u (∥ b)", "relative_intensity": 13, "raman_active": false, "kinetic_energy": "N 87%"}, {"frequency_cm-1": 414, "symmetry": "B1g", "relative_intensity": null, "raman_active": true, "kinetic_energy": "N 89%"}, {"frequency_cm-1": 418, "symmetry": "B3u (∥ a)", "relative_intensity": 0, "raman_active": false, "kinetic_energy": "N 91%"}, {"frequency_cm-1": 473, "symmetry": "B1u (∥ c)", "relative_intensity": 17, "raman_active": false, "kinetic_energy": "N 91%", "motion": "stretches Ta–N"}, {"frequency_cm-1": 482, "symmetry": "B3g", "relative_intensity": null, "raman_active": true, "kinetic_energy": "N 99%", "motion": "stretches Ta–N"}, {"frequency_cm-1": 516, "symmetry": "Ag", "relative_intensity": null, "raman_active": true, "kinetic_energy": "N 96%", "motion": "stretches Ta–N"}, {"frequency_cm-1": 538, "symmetry": "Au", "relative_intensity": null, "raman_active": false, "kinetic_energy": "N 99%", "motion": "stretches Ta–N"}, {"frequency_cm-1": 540, "symmetry": "B2u (∥ b)", "relative_intensity": 6, "raman_active": false, "kinetic_energy": "N 96%"}, {"frequency_cm-1": 549, "symmetry": "B2g", "relative_intensity": null, "raman_active": true, "kinetic_energy": "N 100%", "motion": "stretches Ta–N"}, {"frequency_cm-1": 551, "symmetry": "B3u (∥ a)", "relative_intensity": 5, "raman_active": false, "kinetic_energy": "N 99%", "motion": "stretches Ta–N"}, {"frequency_cm-1": 552, "symmetry": "Ag", "relative_intensity": null, "raman_active": true, "kinetic_energy": "N 94%"}, {"frequency_cm-1": 555, "symmetry": "B1g", "relative_intensity": null, "raman_active": true, "kinetic_energy": "N 100%", "motion": "stretches Ta–N"}, {"frequency_cm-1": 604, "symmetry": "B3g", "relative_intensity": null, "raman_active": true, "kinetic_energy": "N 96%", "motion": "stretches Ta–N"}, {"frequency_cm-1": 629, "symmetry": "B2u (∥ b)", "relative_intensity": 2, "raman_active": false, "kinetic_energy": "N 93%", "motion": "stretches Ta–N"}, {"frequency_cm-1": 639, "symmetry": "B1u (∥ c)", "relative_intensity": 29, "raman_active": false, "kinetic_energy": "N 99%", "motion": "stretches Ta–N"}, {"frequency_cm-1": 660, "symmetry": "Ag", "relative_intensity": null, "raman_active": true, "kinetic_energy": "N 98%"}, {"frequency_cm-1": 769, "symmetry": "B2u (∥ b)", "relative_intensity": 0, "raman_active": false, "kinetic_energy": "N 100%", "motion": "stretches Ta–N"}, {"frequency_cm-1": 817, "symmetry": "B1u (∥ c)", "relative_intensity": 9, "raman_active": false, "kinetic_energy": "N 100%", "motion": "stretches Ta–N"}, {"frequency_cm-1": 869, "symmetry": "B3g", "relative_intensity": null, "raman_active": true, "kinetic_energy": "N 96%", "motion": "stretches Ta–N"}]}, "ground_state": {"method": "r²SCAN", "program": "dft", "energy_above_hull_meV_per_atom": 89, "magnetic_order": "none"}, "notes_on_the_results": {"notes": ["The second strongest line, at 75 cm⁻¹, is 86% as strong as the strongest, so a small error could make them change places.", "The Born charges, as means over directions and each element's atoms, are 2.53 for Mg, 7.02 for Ta and −4.14 for N. A line's dipole needn't follow from the mean Born charges, since their principal values run from 5.00 to 8.92 for Ta and from −7.17 to −1.99 for N.", "The remaining notes are on the crystal's structure and ground state.", "At its size, the gap in r²SCAN is typically 20 to 40% too narrow, by our tests, and can be under half the real one."]}, "run_times": {"this_property": ["r²SCAN DFPT Γ-point phonons, permittivity and Born charges with their ground state (14 atoms, 180 k-points, 900-point k-mesh for the density and further k-points of its own for the field's response): 7 s on one H100 GPU.", "r²SCAN DFPT Γ-point phonons with their ground state (14 atoms, 640 k-points): 3.0 min on 16 vCPUs (Intel Xeon).", "Together these used 47 vCPU-minutes and 7 s of an H100."]}}